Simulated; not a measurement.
{"formula": "La6NiGe2", "space_group": "P-62m", "property": "optical response and colour of a metal", "method": {"name": "r²SCAN", "program": "dft", "known_error": "In our tests on 21 metals, its reflectance near 633 nm missed the measured one by 4 percentage points in the median, but by 19 to 28 in copper, TiN and AuAl₂, and in an earlier test by 38 in VN."}, "notes": ["The spectrum is that of independent particles, without local fields or spin–orbit coupling. The free electrons' damping isn't calculated, but taken as 0.1 eV. The transitions between bands are smeared by 0.1 eV, and their lifetimes, which would smooth peaks and dips, are left out.", "A reflectance is a flat surface's at normal incidence, and the colour is that of its mirror reflection in daylight. They and ε are means over polarisations. The film is free-standing and has that mean ε, and the sunlight is AM1.5G. The sphere is far smaller than the wavelength, and a value for a range is a mean over photon energy.", "r²SCAN misplaces the f levels of La, so the transitions from or to them are unreliable.", "The lowest plasmon is taken as the first energy at which ε₁ rises through zero with an ε₂ under 2, or under 5 if that zero is sharp. The strongest peak of energy loss can lie far higher. Over 8 eV ε₁ often grazes zero, so the plasmon can be many eV wide, and another zero could have counted. Its energy hasn't been tested against measurement."], "values": {"unscreened_plasma_energy_of_free_electrons_eV": 2.27, "polarisation_of_plasmon_and_onset": "none, as they are those of the mean ε", "lowest_plasmon_eV": 11.69, "interband_onset_eV": null, "reflectance_percent": {"450 nm": 55, "550 nm": 53, "633 nm": 55, "650 nm": 55}, "permittivity_at_633_nm": {"ε1": -1.8, "ε2": 19}, "interband_ε2": {"0.5 eV": 62, "0.75 eV": 55, "1 eV": 50, "1.25 eV": 36, "1.5 eV": 26, "2 eV": 19, "3 eV": 13, "5 eV": 5.8}, "plasmonic_quality_−ε1/ε2_at_633_nm": 0.09, "colour_CIELAB": {"L*": 78, "a*": 1, "b*": -1, "C*": 2}, "sunlight_absorbed_by_an_opaque_piece_percent": 40, "daylight_through_a_10_nm_film_percent": 24, "width_of_hyperbolic_range_eV": 0.0, "absorption_of_a_small_sphere_in_water_um2_per_um3": {"400 to 700 nm": 16, "700 to 1350 nm": 4.9}, "mean_interband_ε2_from_800_to_2500_nm": 46}, "structure": {"cell": {"a": 8.139, "c": 4.429}, "sites": [["La", "3f", 0.4383, 0, 0], ["La", "3g", 0.7695, 0, 0.5], ["Ni", "1a", 0, 0, 0], ["Ge", "2d", "1/3", "2/3", 0.5]], "relaxed_in": "r²SCAN", "starting_structure": "a calculated one from the Alexandria database"}, "ground_state": {"method": "r²SCAN", "program": "dft", "energy_above_hull_meV_per_atom": 34, "magnetic_order": "none"}, "notes_on_the_results": {"notes": ["The free electrons' plasma energy is 2.27 eV (2.2 across c and 2.4 along c). The mean ε₁ first rises through zero at 0.39 eV, but with an ε₂ of 69 that is too damped to count as a plasmon. The lowest zero that is sharp, or has little loss, is the plasmon at 11.69 eV.", "Up to 8 eV, the mean ε₂ of the transitions between bands has a local peak of 7.6 at 5.6 eV. It is already over 1 at 0.3 eV, the lowest energy that is looked at, so no onset is given. A clear window, in which it stays under 1 just above the plasmon, is looked for only where the plasmon lies under 5 eV.", "The absorption of a small sphere of it in water has no strong, clear peak between 0.5 and 5 eV, but rises to 87 μm² per μm³ by 5 eV. The sphere's plasmon needs ε₁ near −3.5 and a small ε₂.", "From 4.82 eV to 5.27 eV, ε₁ is negative for one polarisation and positive for another, and that is the widest of several such stretches. But to count as hyperbolic it has to be larger in size than ε₂ in both, and no such range is 0.05 eV wide. Within that stretch it comes nearest at 5.16 eV, where ε is −1.8 + 5.3i across c and 1.7 + 8.9i along c."]}, "run_times": {"this_property": ["r²SCAN single point with independent-particle optics (9 atoms, 270 k-points, 205 bands, k·p interpolation between the k-points): 2.6 min on 4 vCPUs (AMD EPYC)."]}}